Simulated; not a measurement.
{"formula": "CoNi6Al", "space_group": "P4/mmm", "property": "magnetic moments under pressure", "method": {"name": "r²SCAN, from cells of slightly less and more volume with the shape and atoms relaxed, at 0 K", "program": "dft", "known_error": "In our tests of r²SCAN on three strongly magnetic metals, the net moment's fall with pressure was within 12% of the measured one in two of them, but three times too small in YFe₂, and in 29 crystals whose d ln m/d ln V was 1 or more, another meta-GGA found no magnetic order in half, and typically differed by a factor of two in the rest."}, "notes": ["The remaining notes are on the crystal's structure and ground state.", "r²SCAN puts the magnetic metals Cr, Fe and Co too low in energy beside many of their compounds, so one that has been made can seem unstable, most of all where that element is among its competing phases.", "r²SCAN can give a metal moments that are too large, or that the real one lacks, and can choose the wrong order."], "caution": "Some of these results are doubtful; see the notes after them.", "structure": {"cell": {"a": 3.499, "c": 7.061}, "sites": [["Co", "1a", 0, 0, 0], ["Ni", "1c", 0.5, 0.5, 0], ["Ni", "1d", 0.5, 0.5, 0.5], ["Ni", "4i", 0, 0.5, 0.2461], ["Al", "1b", 0, 0, 0.5]], "relaxed_in": "r²SCAN", "starting_structure": "a calculated one from the Materials Project"}, "values": {"log_moment_slope_with_log_volume": 0.63, "hydrostatic_bulk_modulus_GPa": 208}, "ground_state": {"method": "r²SCAN", "program": "dft", "energy_above_hull_meV_per_atom": 14, "magnetic_order": "ferromagnetic"}, "notes_on_the_results": {"notes": ["With 2% less and more volume (steps of 0.02 in ln V), and the shape and atoms relaxed, in the same magnetic order, the pressure changes by +4.36 and −3.97 GPa, which is a bulk modulus of 208 GPa. Each 1% of volume changes a by 0.33% and c by 0.33%.", "The integral of the spin density's size, which is 0.83 μB per atom, changes by −1.29% when squeezed and by +1.24% when stretched, so d ln m/d ln V is 0.63. The net moment changes by −0.051 and +0.047 μB per formula unit.", "Its elastic constants didn't settle whether the structure is mechanically stable, and these results are for it with its symmetry kept."]}, "run_times": {"this_property": ["r²SCAN relaxation in a fixed cell, 5 runs (8 atoms, 980 k-points, spin-polarised): from 11 s (1 step) to 17 s (3 steps) on 16 vCPUs (AMD EPYC), summing to 69 s."]}}